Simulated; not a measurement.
{"formula": "Cs2LaGdS4", "space_group": "P-3m1", "property": "band gap", "method": {"name": "HSE06, without phonons or spin–orbit coupling", "program": "dft", "known_error": "In our tests on 150 semiconductors to which it gave 1 to 4 eV, HSE06 missed the measured gap by 0.3 eV on average, and was up to about 1 eV too narrow in ionic ones."}, "notes": ["Whether the gap is direct is judged in the zone of the magnetic cell, which is twice as large as the crystal's primitive cell and folds its bands.", "HSE06 with spin–orbit coupling isn't set up here for magnets.", "The remaining notes are on the crystal's structure and ground state.", "r²SCAN+rVV10 can choose the wrong magnetic order, or give one to a crystal that really has none."], "values": {"band_gap_eV": 3.19, "gap_type": "direct", "least_direct_gap_eV": 3.19, "band_gap_with_spin_orbit_eV": null}, "structure": {"cell": {"a": 4.204, "c": 16.055}, "sites": [["Cs", "2d", "1/3", "2/3", 0.254], ["La", "1a", 0, 0, 0], ["Gd", "1b", 0, 0, 0.5], ["S", "2d", "1/3", "2/3", 0.5896], ["S", "2d", "1/3", "2/3", 0.9022]], "relaxed_in": "r²SCAN+rVV10", "starting_structure": "a calculated one from the Open Quantum Materials Database"}, "ground_state": {"method": "r²SCAN+rVV10", "program": "dft", "energy_above_hull_meV_per_atom": 9, "band_gap_eV": 2.63, "magnetic_order": "antiferromagnetic"}, "run_times": {"this_property": ["HSE06 single point with band energies (16 atoms, 15 k-points, bands at 8 k-points, spin-polarised): 76 s on 16 vCPUs (Intel Xeon)."]}}